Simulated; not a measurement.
{"formula": "SrMgO2", "space_group": "Pnma", "property": "band gap under pressure", "method": {"name": "r²SCAN, from cells of slightly less and more volume with the shape and atoms relaxed, at 0 K", "program": "dft", "known_error": "In our tests of r²SCAN on nine mostly stiff crystals without moments, the gap's dE/d ln V was on average 1.0 eV from the measured one and its dE/dP 7 meV per GPa, though a soft crystal's error per GPa can be many times that."}, "notes": ["The remaining notes are on the crystal's structure and ground state.", "The gap in r²SCAN is typically 20 to 30% too narrow, by our tests."], "caution": "Some of these results are doubtful; see the notes after them.", "values": {"gap_slope_with_pressure_meV_per_GPa": null, "gap_slope_with_log_volume_eV": null, "least_direct_gap_slope_with_log_volume_eV": null, "hydrostatic_bulk_modulus_GPa": null}, "structure": {"cell": {"a": 5.828, "b": 3.35, "c": 11.313}, "sites": [["Sr", "4c", 0.1723, 0.25, 0.1309], ["Mg", "4c", 0.3152, 0.25, 0.8685], ["O", "4c", 0.0712, 0.25, 0.7435], ["O", "4c", 0.25, 0.25, 0.4585]], "relaxed_in": "r²SCAN", "starting_structure": "a calculated one from the Open Quantum Materials Database"}, "ground_state": {"method": "r²SCAN", "program": "dft", "energy_above_hull_meV_per_atom": 104, "band_gap_eV": 4.38, "magnetic_order": "none"}, "notes_on_the_results": {"notes": ["Under pressure the structure rearranges, with atoms moving by up to 0.62 Å, so the numbers that follow may be far off, and don't count as results. With 2% less and more volume (steps of 0.02 in ln V), and the shape and atoms relaxed, the pressure changes by −5.17 and −4.65 GPa, which is a bulk modulus of −12.8 GPa. Each 1% of volume changes a by 0.48%, b by −0.57% and c by 1.10%. The r²SCAN gap changes by −662 meV when squeezed and by +25 meV when stretched. Those make no single slope. The squeezed side alone gives a dE/d ln V of 33.08 eV and the stretched side 1.26, and neither counts as a result. The least direct gap changes by −662 meV when squeezed and by +26 meV when stretched. Those make no single slope. The squeezed side alone gives a dE/d ln V of 33.08 eV and the stretched side 1.29, and neither counts as a result.", "The remaining notes are on the crystal's structure and ground state.", "Started from a learned potential's guess instead, DFT relaxes the crystal into another form, with space group Pnma and 13.22 Å³ per atom, which is 17 meV per atom lower, and which the energy above the hull doesn't count."]}, "run_times": {"this_property": ["r²SCAN relaxation in a fixed cell, 8 runs (16 atoms, 180 k-points): from 10 s (1 step) to 38 s (7 steps) on 16 vCPUs (AMD EPYC), summing to 2.5 min.", "r²SCAN single point with band energies, 3 runs (16 atoms): from 16 s (48 k-points, bands at 36 k-points) to 17 s (40 k-points, bands at 45 k-points) on 4 vCPUs (AMD EPYC), summing to 49 s.", "Together these used 44 vCPU-minutes."]}}